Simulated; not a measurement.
{"material": "amorphous SrO on 4H-SiC", "family": "amorphous insulators on GaN and silicon carbide", "design": {"channel": "4H-SiC", "host": "Sr", "guest": null, "share": 0.1, "nitrogen": 0}, "what": "one periodic stack of amorphous SrO and 4H-SiC(0001), with two interfaces", "formula": "Sr47C120H24O59Si120", "method": "Quenched from the melt with the learned potential PET-MAD, and partly relaxed in r²SCAN with the channel's inner planes held. The barriers use this stack's line-up, HSE06 edges for the channel, and dielectric-dependent PBE0 edges for the vibrating glass. The channel is two mirrored halves, whose backs are capped with hydrogen and face each other across a gap.", "check_against_measurements": {"summary": "Barriers for holes were compared with 18 photoemission values from three groups, mostly of simple oxides on GaN. A change of insulator within one group's values was 0.63 eV off, against 1.03 eV for predicting no change, but among the metal oxides alone it was hardly better than predicting no change. Barriers for electrons failed the same check (1.6 eV off, no better than no change), and oxynitrides, the interface's own dipole and the other properties are unchecked.", "properties": {"barrier for holes": {"bar": "missed, with an error in a change of 0.63 eV, where 0.5 was allowed and predicting no change gives 1.03", "least_change_taken_as_resolved": "0.65 eV"}}, "failed": {"barrier for electrons": "an error in a change of 1.63 eV, against a bar of 0.50 and 1.60 for predicting no change"}}, "caveats": ["The hybrid's gaps of these glasses can miss those of real films by about 2 eV either way. Silica's is 9.9 eV against a measured 8.9 (Afanas'ev and Stesmans, 2000), and MgO's barriers on GaN are 2.3 eV for holes and 0.1 for electrons, against a measured 1.2 and 2.8 (Supardan and colleagues, 2019)."], "caution": "Some of these results are doubtful; see the notes after them.", "quench_ps": 13.8, "barriers_ev": {"electrons": -1.383, "holes": 2.371}, "r2scan_gap_at_one_k_point_ev": 1.011, "largest_force_left_ev_angstrom": 0.222, "structure_from_learned_potential": {"lattice_angstrom": [[9.228, 5.328, 0.0], [-9.228, 5.328, 0.0], [0.0, 0.0, 52.245]], "sites_fractional": [["Si", 0.0023, 0.4991, 0.526], ["Si", 0.1721, 0.8353, 0.526], ["Si", 0.9954, 0.0025, 0.5265], ["Si", 0.1673, 0.3328, 0.5253], ["Si", 0.3324, 0.6644, 0.5147], ["Si", 0.3319, 0.1641, 0.5266], ["Si", 0.5022, 0.5013, 0.5258], ["Si", 0.6624, 0.8297, 0.5243], ["Si", 0.5013, 0.0019, 0.5249], ["Si", 0.6662, 0.3361, 0.526], ["Si", 0.8371, 0.6707, 0.5267], ["Si", 0.8329, 0.1709, 0.5246], ["C", 0.1654, 0.6662, 0.512], ["C", 0.3349, 0.0005, 0.5128], ["C", 0.1657, 0.1659, 0.5134], ["C", 0.3349, 0.4982, 0.5119], ["C", 0.4989, 0.834, 0.5113], ["C", 0.4982, 0.3333, 0.5134], ["C", 0.6685, 0.6663, 0.5129], ["C", 0.829, 0.9995, 0.5128], ["C", 0.6655, 0.1687, 0.5126], ["C", 0.8362, 0.5024, 0.5137], ["C", 0.0034, 0.8365, 0.514], ["C", 0.0025, 0.3351, 0.5124], ["Si", 0.1648, 0.6666, 0.4755], ["Si", 0.3334, 0.0009, 0.4768], ["Si", 0.166, 0.1658, 0.4772], ["Si", 0.3337, 0.4981, 0.4755], ["Si", 0.5011, 0.8349, 0.4752], ["Si", 0.4998, 0.3331, 0.4772], ["Si", 0.6679, 0.6663, 0.4768], ["Si", 0.8332, 0.9999, 0.4768], ["Si", 0.6662, 0.1676, 0.4767], ["Si", 0.8334, 0.5001, 0.4773], ["Si", 0.0006, 0.8344, 0.4774], ["Si", 0.9999, 0.3332, 0.4767], ["C", 0.1667, 0.5, 0.4644], ["C", 0.3333, 0.8333, 0.4644], ["C", 0.1667, 1.0, 0.4644], ["C", 0.3333, 0.3333, 0.4644], ["C", 0.5, 0.6667, 0.4644], ["C", 0.5, 0.1667, 0.4644], ["C", 0.6667, 0.5, 0.4644], ["C", 0.8333, 0.8333, 0.4644], ["C", 0.6667, 1.0, 0.4644], ["C", 0.8333, 0.3333, 0.4644], ["C", 0.0, 0.6667, 0.4644], ["C", 0.0, 0.1667, 0.4644], ["Si", 0.1667, 0.5, 0.4281], ["Si", 0.3333, 0.8333, 0.4281], ["Si", 0.1667, 1.0, 0.4281], ["Si", 0.3333, 0.3333, 0.4281], ["Si", 0.5, 0.6667, 0.4281], ["Si", 0.5, 0.1667, 0.4281], ["Si", 0.6667, 0.5, 0.4281], ["Si", 0.8333, 0.8333, 0.4281], ["Si", 0.6667, 1.0, 0.4281], ["Si", 0.8333, 0.3333, 0.4281], ["Si", 0.0, 0.6667, 0.4281], ["Si", 0.0, 0.1667, 0.4281], ["C", 0.1667, 0.6667, 0.4161], ["C", 0.3333, 0.0, 0.4161], ["C", 0.1667, 0.1667, 0.4161], ["C", 0.3333, 0.5, 0.4161], ["C", 0.5, 0.8333, 0.4161], ["C", 0.5, 0.3333, 0.4161], ["C", 0.6667, 0.6667, 0.4161], ["C", 0.8333, 0.0, 0.4161], ["C", 0.6667, 0.1667, 0.4161], ["C", 0.8333, 0.5, 0.4161], ["C", 0.0, 0.8333, 0.4161], ["C", 0.0, 0.3333, 0.4161], ["Si", 0.1667, 0.6667, 0.3799], ["Si", 0.3333, 0.0, 0.3799], ["Si", 0.1667, 0.1667, 0.3799], ["Si", 0.3333, 0.5, 0.3799], ["Si", 0.5, 0.8333, 0.3799], ["Si", 0.5, 0.3333, 0.3799], ["Si", 0.6667, 0.6667, 0.3799], ["Si", 0.8333, 0.0, 0.3799], ["Si", 0.6667, 0.1667, 0.3799], ["Si", 0.8333, 0.5, 0.3799], ["Si", 0.0, 0.8333, 0.3799], ["Si", 0.0, 0.3333, 0.3799], ["C", 1.0, 0.5, 0.368], ["C", 0.1667, 0.8333, 0.368], ["C", 0.0, 0.0, 0.368], ["C", 0.1667, 0.3333, 0.368], ["C", 0.3333, 0.6667, 0.368], ["C", 0.3333, 0.1667, 0.368], ["C", 0.5, 0.5, 0.368], ["C", 0.6667, 0.8333, 0.368], ["C", 0.5, 1.0, 0.368], ["C", 0.6667, 0.3333, 0.368], ["C", 0.8333, 0.6667, 0.368], ["C", 0.8333, 0.1667, 0.368], ["Si", 1.0, 0.5, 0.3318], ["Si", 0.1667, 0.8333, 0.3318], ["Si", 0.0, 0.0, 0.3318], ["Si", 0.1667, 0.3333, 0.3318], ["Si", 0.3333, 0.6667, 0.3318], ["Si", 0.3333, 0.1667, 0.3318], ["Si", 0.5, 0.5, 0.3318], ["Si", 0.6667, 0.8333, 0.3318], ["Si", 0.5, 1.0, 0.3318], ["Si", 0.6667, 0.3333, 0.3318], ["Si", 0.8333, 0.6667, 0.3318], ["Si", 0.8333, 0.1667, 0.3318], ["C", 0.1667, 0.6667, 0.3197], ["C", 0.3333, 0.0, 0.3197], ["C", 0.1667, 0.1667, 0.3197], ["C", 0.3333, 0.5, 0.3197], ["C", 0.5, 0.8333, 0.3197], ["C", 0.5, 0.3333, 0.3197], ["C", 0.6667, 0.6667, 0.3197], ["C", 0.8333, 0.0, 0.3197], ["C", 0.6667, 0.1667, 0.3197], ["C", 0.8333, 0.5, 0.3197], ["C", 0.0, 0.8333, 0.3197], ["C", 0.0, 0.3333, 0.3197], ["H", 0.1667, 0.6667, 0.2992], ["H", 0.3333, 0.0, 0.2992], ["H", 0.1667, 0.1667, 0.2992], ["H", 0.3333, 0.5, 0.2992], ["H", 0.5, 0.8333, 0.2992], ["H", 0.5, 0.3333, 0.2992], ["H", 0.6667, 0.6667, 0.2992], ["H", 0.8333, 0.0, 0.2992], ["H", 0.6667, 0.1667, 0.2992], ["H", 0.8333, 0.5, 0.2992], ["H", 0.0, 0.8333, 0.2992], ["H", 0.0, 0.3333, 0.2992], ["Si", 0.9985, 0.5009, 0.9984], ["Si", 0.1686, 0.8352, 0.999], ["Si", 0.0006, 0.0034, 0.9992], ["Si", 0.1665, 0.3333, 0.9988], ["Si", 0.3383, 0.6676, 0.9976], ["Si", 0.3326, 0.1702, 0.9983], ["Si", 0.5085, 0.5048, 0.9976], ["Si", 0.6663, 0.8425, 0.9987], ["Si", 0.4986, 0.0002, 0.9984], ["Si", 0.6703, 0.3366, 0.9989], ["Si", 0.8386, 0.6715, 0.9987], ["Si", 0.8319, 0.1688, 0.0113], ["C", 0.1681, 0.6657, 0.0109], ["C", 0.3348, 0.0035, 0.0113], ["C", 0.1665, 0.1685, 0.0119], ["C", 0.3361, 0.5002, 0.0106], ["C", 0.4994, 0.8356, 0.0117], ["C", 0.5028, 0.3356, 0.011], ["C", 0.6708, 0.6745, 0.0108], ["C", 0.834, 0.0019, 0.0132], ["C", 0.664, 0.1676, 0.0126], ["C", 0.8347, 0.5025, 0.0117], ["C", 0.0022, 0.8373, 0.0118], ["C", 0.0009, 0.3363, 0.0125], ["Si", 0.1671, 0.6668, 0.0472], ["Si", 0.3332, 0.0003, 0.0474], ["Si", 0.1676, 0.1669, 0.0477], ["Si", 0.3346, 0.5001, 0.0471], ["Si", 0.4988, 0.8327, 0.0476], ["Si", 0.5003, 0.3342, 0.0473], ["Si", 0.6668, 0.6676, 0.0472], ["Si", 0.8334, 0.9983, 0.0493], ["Si", 0.6641, 0.1666, 0.0491], ["Si", 0.8336, 0.5013, 0.0477], ["Si", 0.0008, 0.834, 0.0476], ["Si", 0.0021, 0.3358, 0.0491], ["C", 0.1667, 0.5, 0.0601], ["C", 0.3333, 0.8333, 0.0601], ["C", 0.1667, 1.0, 0.0601], ["C", 0.3333, 0.3333, 0.0601], ["C", 0.5, 0.6667, 0.0601], ["C", 0.5, 0.1667, 0.0601], ["C", 0.6667, 0.5, 0.0601], ["C", 0.8333, 0.8333, 0.0601], ["C", 0.6667, 1.0, 0.0601], ["C", 0.8333, 0.3333, 0.0601], ["C", 0.0, 0.6667, 0.0601], ["C", 0.0, 0.1667, 0.0601], ["Si", 0.1667, 0.5, 0.0964], ["Si", 0.3333, 0.8333, 0.0964], ["Si", 0.1667, 1.0, 0.0964], ["Si", 0.3333, 0.3333, 0.0964], ["Si", 0.5, 0.6667, 0.0964], ["Si", 0.5, 0.1667, 0.0964], ["Si", 0.6667, 0.5, 0.0964], ["Si", 0.8333, 0.8333, 0.0964], ["Si", 0.6667, 1.0, 0.0964], ["Si", 0.8333, 0.3333, 0.0964], ["Si", 0.0, 0.6667, 0.0964], ["Si", 0.0, 0.1667, 0.0964], ["C", 0.1667, 0.6667, 0.1085], ["C", 0.3333, 0.0, 0.1085], ["C", 0.1667, 0.1667, 0.1085], ["C", 0.3333, 0.5, 0.1085], ["C", 0.5, 0.8333, 0.1085], ["C", 0.5, 0.3333, 0.1085], ["C", 0.6667, 0.6667, 0.1085], ["C", 0.8333, 0.0, 0.1085], ["C", 0.6667, 0.1667, 0.1085], ["C", 0.8333, 0.5, 0.1085], ["C", 0.0, 0.8333, 0.1085], ["C", 0.0, 0.3333, 0.1085], ["Si", 0.1667, 0.6667, 0.1446], ["Si", 0.3333, 0.0, 0.1446], ["Si", 0.1667, 0.1667, 0.1446], ["Si", 0.3333, 0.5, 0.1446], ["Si", 0.5, 0.8333, 0.1446], ["Si", 0.5, 0.3333, 0.1446], ["Si", 0.6667, 0.6667, 0.1446], ["Si", 0.8333, 0.0, 0.1446], ["Si", 0.6667, 0.1667, 0.1446], ["Si", 0.8333, 0.5, 0.1446], ["Si", 0.0, 0.8333, 0.1446], ["Si", 0.0, 0.3333, 0.1446], ["C", 1.0, 0.5, 0.1565], ["C", 0.1667, 0.8333, 0.1565], ["C", 0.0, 0.0, 0.1565], ["C", 0.1667, 0.3333, 0.1565], ["C", 0.3333, 0.6667, 0.1565], ["C", 0.3333, 0.1667, 0.1565], ["C", 0.5, 0.5, 0.1565], ["C", 0.6667, 0.8333, 0.1565], ["C", 0.5, 1.0, 0.1565], ["C", 0.6667, 0.3333, 0.1565], ["C", 0.8333, 0.6667, 0.1565], ["C", 0.8333, 0.1667, 0.1565], ["Si", 1.0, 0.5, 0.1928], ["Si", 0.1667, 0.8333, 0.1928], ["Si", 0.0, 0.0, 0.1928], ["Si", 0.1667, 0.3333, 0.1928], ["Si", 0.3333, 0.6667, 0.1928], ["Si", 0.3333, 0.1667, 0.1928], ["Si", 0.5, 0.5, 0.1928], ["Si", 0.6667, 0.8333, 0.1928], ["Si", 0.5, 1.0, 0.1928], ["Si", 0.6667, 0.3333, 0.1928], ["Si", 0.8333, 0.6667, 0.1928], ["Si", 0.8333, 0.1667, 0.1928], ["C", 0.1667, 0.6667, 0.2048], ["C", 0.3333, 0.0, 0.2048], ["C", 0.1667, 0.1667, 0.2048], ["C", 0.3333, 0.5, 0.2048], ["C", 0.5, 0.8333, 0.2048], ["C", 0.5, 0.3333, 0.2048], ["C", 0.6667, 0.6667, 0.2048], ["C", 0.8333, 0.0, 0.2048], ["C", 0.6667, 0.1667, 0.2048], ["C", 0.8333, 0.5, 0.2048], ["C", 0.0, 0.8333, 0.2048], ["C", 0.0, 0.3333, 0.2048], ["H", 0.1667, 0.6667, 0.2253], ["H", 0.3333, 0.0, 0.2253], ["H", 0.1667, 0.1667, 0.2253], ["H", 0.3333, 0.5, 0.2253], ["H", 0.5, 0.8333, 0.2253], ["H", 0.5, 0.3333, 0.2253], ["H", 0.6667, 0.6667, 0.2253], ["H", 0.8333, 0.0, 0.2253], ["H", 0.6667, 0.1667, 0.2253], ["H", 0.8333, 0.5, 0.2253], ["H", 0.0, 0.8333, 0.2253], ["H", 0.0, 0.3333, 0.2253], ["O", 0.4507, 0.6282, 0.9089], ["Sr", 0.7716, 0.0005, 0.5826], ["O", 0.389, 0.5281, 0.8449], ["O", 0.623, 0.368, 0.8998], ["O", 0.3293, 0.1519, 0.5576], ["O", 0.6788, 0.879, 0.9683], ["O", 0.0751, 0.9054, 0.6707], ["Sr", 0.8484, 0.5069, 0.5859], ["O", 0.63, 0.8151, 0.5546], ["O", 0.8994, 0.8197, 0.9079], ["O", 0.6641, 0.3409, 0.5569], ["O", 0.2149, 0.1879, 0.9091], ["O", 0.5709, 0.4894, 0.6189], ["O", 0.0169, 0.5396, 0.9038], ["Sr", 0.9698, 0.4331, 0.6454], ["Sr", 0.8917, 0.5711, 0.8122], ["Sr", 0.8821, 0.9763, 0.6996], ["Sr", 0.5151, 0.8747, 0.932], ["Sr", 0.9627, 0.9311, 0.8236], ["O", 0.8902, 0.9463, 0.6191], ["O", 0.5278, 0.5113, 0.9669], ["O", 0.3437, 0.9485, 0.9126], ["Sr", 0.5894, 0.567, 0.8784], ["O", 0.9796, 0.006, 0.5573], ["O", 0.2304, 0.6261, 0.6716], ["Sr", 0.438, 0.8183, 0.6967], ["Sr", 0.1738, 0.666, 0.941], ["Sr", 0.5295, 0.2867, 0.6462], ["O", 0.8508, 0.6681, 0.7264], ["O", 0.8484, 0.6717, 0.9679], ["Sr", 0.8877, 0.1703, 0.9552], ["O", 0.1875, 0.3775, 0.6202], ["Sr", 0.4086, 0.576, 0.641], ["Sr", 0.6553, 0.6717, 0.5863], ["Sr", 0.9857, 0.8677, 0.7575], ["Sr", 0.765, 0.4473, 0.7535], ["O", 0.6511, 0.7738, 0.6742], ["O", 0.5141, 0.8018, 0.611], ["Sr", 0.3095, 0.126, 0.7088], ["O", 0.9801, 0.4429, 0.7786], ["Sr", 0.5813, 0.6382, 0.814], ["O", 0.787, 0.4558, 0.6733], ["O", 0.539, 0.3391, 0.7276], ["O", 0.8032, 0.1238, 0.9134], ["Sr", 0.6898, 0.9847, 0.6426], ["Sr", 0.0938, 0.923, 0.5855], ["O", 0.8735, 0.9862, 0.7829], ["Sr", 0.1824, 0.387, 0.694], ["Sr", 0.9803, 0.0814, 0.8898], ["O", 0.3519, 0.3201, 0.6743], ["Sr", 0.0177, 0.3316, 0.5853], ["O", 0.3129, 0.0996, 0.6182], ["Sr", 0.2183, 0.6305, 0.7588], ["O", 0.5124, 0.0141, 0.9678], ["O", 0.6805, 0.3239, 0.9683], ["Sr", 0.1378, 0.4257, 0.8245], ["O", 0.1415, 0.3257, 0.9684], ["O", 0.0223, 0.51, 0.5568], ["Sr", 0.8563, 0.7406, 0.6443], ["O", 0.4619, 0.6866, 0.7758], ["Sr", 0.6454, 0.9336, 0.7672], ["O", 0.7931, 0.6931, 0.8428], ["O", 0.9798, 0.0085, 0.9688], ["Sr", 0.9941, 0.2167, 0.7545], ["Sr", 0.835, 0.3122, 0.885], ["O", 0.7549, 0.0687, 0.7288], ["O", 0.0196, 0.2869, 0.8607], ["O", 0.5146, 0.0381, 0.6708], ["Sr", 0.3491, 0.1239, 0.8826], ["O", 0.5043, 0.9851, 0.5557], ["Sr", 0.4952, 0.1784, 0.9392], ["O", 0.3532, 0.6717, 0.9667], ["O", 0.1892, 0.8235, 0.5564], ["O", 0.1097, 0.6204, 0.841], ["O", 0.4927, 0.5071, 0.5566], ["O", 0.3233, 0.1753, 0.9673], ["Sr", 0.3616, 0.7479, 0.5732], ["O", 0.0865, 0.0809, 0.7287], ["Sr", 0.3297, 0.4013, 0.939], ["Sr", 0.1225, 0.1451, 0.6434], ["Sr", 0.5295, 0.1538, 0.5855], ["O", 0.9899, 0.4821, 0.9676], ["O", 0.0587, 0.8125, 0.7973], ["Sr", 0.7245, 0.2147, 0.696], ["O", 0.0188, 0.6845, 0.6199], ["Sr", 0.8224, 0.4969, 0.9373], ["O", 0.8359, 0.1857, 0.5551], ["O", 0.7768, 0.2551, 0.6135], ["O", 0.9346, 0.2038, 0.6742], ["O", 0.6621, 0.5148, 0.7857], ["O", 0.1853, 0.3481, 0.5558], ["Sr", 0.6432, 0.5368, 0.6969], ["O", 0.2577, 0.8157, 0.7253], ["O", 0.1575, 0.9641, 0.8529], ["O", 0.1693, 0.8344, 0.9684], ["Sr", 0.0487, 0.7044, 0.6986], ["Sr", 0.1236, 0.9737, 0.939], ["Sr", 0.2488, 0.8727, 0.6434], ["O", 0.8396, 0.6789, 0.558], ["Sr", 0.3416, 0.3292, 0.5876], ["O", 0.2229, 0.4337, 0.7381], ["Sr", 0.7109, 0.7287, 0.9411], ["Sr", 0.0005, 0.7311, 0.8772], ["Sr", 0.247, 0.855, 0.8248], ["Sr", 0.2335, 0.5417, 0.8796], ["Sr", 0.4442, 0.4579, 0.7577]]}, "structure_after_r2scan": {"lattice_angstrom": [[9.228, 5.328, 0.0], [-9.228, 5.328, 0.0], [0.0, 0.0, 52.245]], "sites_fractional": [["Si", 0.0029, 0.4988, 0.5254], ["Si", 0.1734, 0.8342, 0.5256], ["Si", 0.9963, 0.0047, 0.5263], ["Si", 0.1679, 0.3334, 0.5249], ["Si", 0.3321, 0.6638, 0.514], ["Si", 0.3312, 0.1625, 0.5261], ["Si", 0.5014, 0.5004, 0.5257], ["Si", 0.6624, 0.8284, 0.5244], ["Si", 0.5016, 0.0002, 0.5244], ["Si", 0.6642, 0.3334, 0.5258], ["Si", 0.8369, 0.671, 0.5267], ["Si", 0.8327, 0.1709, 0.5245], ["C", 0.1651, 0.6655, 0.5117], ["C", 0.3352, 0.9998, 0.5127], ["C", 0.1661, 0.1663, 0.5133], ["C", 0.3349, 0.4981, 0.5119], ["C", 0.4993, 0.8328, 0.5113], ["C", 0.4974, 0.3323, 0.5135], ["C", 0.6685, 0.6655, 0.5131], ["C", 0.8288, 0.9993, 0.5131], ["C", 0.6655, 0.168, 0.5126], ["C", 0.835, 0.5015, 0.5142], ["C", 0.0038, 0.837, 0.5145], ["C", 0.0022, 0.3342, 0.5124], ["Si", 0.165, 0.6665, 0.4752], ["Si", 0.3337, 0.001, 0.4767], ["Si", 0.166, 0.1659, 0.477], ["Si", 0.3337, 0.4983, 0.4752], ["Si", 0.501, 0.8346, 0.475], ["Si", 0.4998, 0.333, 0.4771], ["Si", 0.668, 0.6662, 0.4769], ["Si", 0.833, 0.9997, 0.4769], ["Si", 0.6661, 0.1674, 0.4766], ["Si", 0.8332, 0.4999, 0.4773], ["Si", 0.0009, 0.8348, 0.4775], ["Si", 0.9998, 0.3328, 0.4766], ["C", 0.1667, 0.5, 0.4644], ["C", 0.3333, 0.8333, 0.4644], ["C", 0.1667, 1.0, 0.4644], ["C", 0.3333, 0.3333, 0.4644], ["C", 0.5, 0.6667, 0.4644], ["C", 0.5, 0.1667, 0.4644], ["C", 0.6667, 0.5, 0.4644], ["C", 0.8333, 0.8333, 0.4644], ["C", 0.6667, 1.0, 0.4644], ["C", 0.8333, 0.3333, 0.4644], ["C", 0.0, 0.6667, 0.4644], ["C", 0.0, 0.1667, 0.4644], ["Si", 0.1667, 0.5, 0.4281], ["Si", 0.3333, 0.8333, 0.4281], ["Si", 0.1667, 1.0, 0.4281], ["Si", 0.3333, 0.3333, 0.4281], ["Si", 0.5, 0.6667, 0.4281], ["Si", 0.5, 0.1667, 0.4281], ["Si", 0.6667, 0.5, 0.4281], ["Si", 0.8333, 0.8333, 0.4281], ["Si", 0.6667, 1.0, 0.4281], ["Si", 0.8333, 0.3333, 0.4281], ["Si", 0.0, 0.6667, 0.4281], ["Si", 0.0, 0.1667, 0.4281], ["C", 0.1667, 0.6667, 0.4161], ["C", 0.3333, 0.0, 0.4161], ["C", 0.1667, 0.1667, 0.4161], ["C", 0.3333, 0.5, 0.4161], ["C", 0.5, 0.8333, 0.4161], ["C", 0.5, 0.3333, 0.4161], ["C", 0.6667, 0.6667, 0.4161], ["C", 0.8333, 0.0, 0.4161], ["C", 0.6667, 0.1667, 0.4161], ["C", 0.8333, 0.5, 0.4161], ["C", 0.0, 0.8333, 0.4161], ["C", 0.0, 0.3333, 0.4161], ["Si", 0.1667, 0.6667, 0.3799], ["Si", 0.3333, 0.0, 0.3799], ["Si", 0.1667, 0.1667, 0.3799], ["Si", 0.3333, 0.5, 0.3799], ["Si", 0.5, 0.8333, 0.3799], ["Si", 0.5, 0.3333, 0.3799], ["Si", 0.6667, 0.6667, 0.3799], ["Si", 0.8333, 0.0, 0.3799], ["Si", 0.6667, 0.1667, 0.3799], ["Si", 0.8333, 0.5, 0.3799], ["Si", 0.0, 0.8333, 0.3799], ["Si", 0.0, 0.3333, 0.3799], ["C", 1.0, 0.5, 0.368], ["C", 0.1667, 0.8333, 0.368], ["C", 0.0, 0.0, 0.368], ["C", 0.1667, 0.3333, 0.368], ["C", 0.3333, 0.6667, 0.368], ["C", 0.3333, 0.1667, 0.368], ["C", 0.5, 0.5, 0.368], ["C", 0.6667, 0.8333, 0.368], ["C", 0.5, 1.0, 0.368], ["C", 0.6667, 0.3333, 0.368], ["C", 0.8333, 0.6667, 0.368], ["C", 0.8333, 0.1667, 0.368], ["Si", 1.0, 0.5, 0.3318], ["Si", 0.1667, 0.8333, 0.3318], ["Si", 0.0, 0.0, 0.3318], ["Si", 0.1667, 0.3333, 0.3318], ["Si", 0.3333, 0.6667, 0.3318], ["Si", 0.3333, 0.1667, 0.3318], ["Si", 0.5, 0.5, 0.3318], ["Si", 0.6667, 0.8333, 0.3318], ["Si", 0.5, 1.0, 0.3318], ["Si", 0.6667, 0.3333, 0.3318], ["Si", 0.8333, 0.6667, 0.3318], ["Si", 0.8333, 0.1667, 0.3318], ["C", 0.1667, 0.6667, 0.3197], ["C", 0.3333, 0.0, 0.3197], ["C", 0.1667, 0.1667, 0.3197], ["C", 0.3333, 0.5, 0.3197], ["C", 0.5, 0.8333, 0.3197], ["C", 0.5, 0.3333, 0.3197], ["C", 0.6667, 0.6667, 0.3197], ["C", 0.8333, 0.0, 0.3197], ["C", 0.6667, 0.1667, 0.3197], ["C", 0.8333, 0.5, 0.3197], ["C", 0.0, 0.8333, 0.3197], ["C", 0.0, 0.3333, 0.3197], ["H", 0.1667, 0.6667, 0.2992], ["H", 0.3333, 0.0, 0.2992], ["H", 0.1667, 0.1667, 0.2992], ["H", 0.3333, 0.5, 0.2992], ["H", 0.5, 0.8333, 0.2992], ["H", 0.5, 0.3333, 0.2992], ["H", 0.6667, 0.6667, 0.2992], ["H", 0.8333, 0.0, 0.2992], ["H", 0.6667, 0.1667, 0.2992], ["H", 0.8333, 0.5, 0.2992], ["H", 0.0, 0.8333, 0.2992], ["H", 0.0, 0.3333, 0.2992], ["Si", 0.996, 0.4973, 0.9994], ["Si", 0.1681, 0.8314, 0.9991], ["Si", 0.0006, 0.002, 0.9996], ["Si", 0.1653, 0.3326, 0.9992], ["Si", 0.3406, 0.6669, 0.9985], ["Si", 0.3311, 0.167, 0.9983], ["Si", 0.5047, 0.5005, 0.9986], ["Si", 0.6663, 0.841, 0.9993], ["Si", 0.4986, 0.9983, 0.9988], ["Si", 0.6684, 0.3347, 0.9991], ["Si", 0.8377, 0.6695, 0.999], ["Si", 0.8317, 0.1676, 0.0109], ["C", 0.168, 0.6633, 0.0108], ["C", 0.3337, 0.0009, 0.011], ["C", 0.1666, 0.1676, 0.0117], ["C", 0.335, 0.4983, 0.011], ["C", 0.4999, 0.8349, 0.012], ["C", 0.5004, 0.3321, 0.0111], ["C", 0.6693, 0.6717, 0.0107], ["C", 0.834, 0.0007, 0.0131], ["C", 0.6637, 0.1662, 0.0124], ["C", 0.8327, 0.5007, 0.0119], ["C", 0.0024, 0.8354, 0.0116], ["C", 0.0005, 0.3346, 0.0129], ["Si", 0.167, 0.6663, 0.0473], ["Si", 0.333, 0.9998, 0.0474], ["Si", 0.1677, 0.1668, 0.0477], ["Si", 0.3342, 0.4995, 0.0474], ["Si", 0.499, 0.8328, 0.0478], ["Si", 0.4999, 0.3334, 0.0474], ["Si", 0.6666, 0.6673, 0.0473], ["Si", 0.8335, 0.9986, 0.0494], ["Si", 0.6644, 0.1664, 0.0492], ["Si", 0.8331, 0.5009, 0.0478], ["Si", 0.001, 0.8338, 0.0476], ["Si", 0.0017, 0.3349, 0.0493], ["C", 0.1667, 0.5, 0.0601], ["C", 0.3333, 0.8333, 0.0601], ["C", 0.1667, 1.0, 0.0601], ["C", 0.3333, 0.3333, 0.0601], ["C", 0.5, 0.6667, 0.0601], ["C", 0.5, 0.1667, 0.0601], ["C", 0.6667, 0.5, 0.0601], ["C", 0.8333, 0.8333, 0.0601], ["C", 0.6667, 1.0, 0.0601], ["C", 0.8333, 0.3333, 0.0601], ["C", 0.0, 0.6667, 0.0601], ["C", 0.0, 0.1667, 0.0601], ["Si", 0.1667, 0.5, 0.0964], ["Si", 0.3333, 0.8333, 0.0964], ["Si", 0.1667, 1.0, 0.0964], ["Si", 0.3333, 0.3333, 0.0964], ["Si", 0.5, 0.6667, 0.0964], ["Si", 0.5, 0.1667, 0.0964], ["Si", 0.6667, 0.5, 0.0964], ["Si", 0.8333, 0.8333, 0.0964], ["Si", 0.6667, 1.0, 0.0964], ["Si", 0.8333, 0.3333, 0.0964], ["Si", 0.0, 0.6667, 0.0964], ["Si", 0.0, 0.1667, 0.0964], ["C", 0.1667, 0.6667, 0.1085], ["C", 0.3333, 0.0, 0.1085], ["C", 0.1667, 0.1667, 0.1085], ["C", 0.3333, 0.5, 0.1085], ["C", 0.5, 0.8333, 0.1085], ["C", 0.5, 0.3333, 0.1085], ["C", 0.6667, 0.6667, 0.1085], ["C", 0.8333, 0.0, 0.1085], ["C", 0.6667, 0.1667, 0.1085], ["C", 0.8333, 0.5, 0.1085], ["C", 0.0, 0.8333, 0.1085], ["C", 0.0, 0.3333, 0.1085], ["Si", 0.1667, 0.6667, 0.1446], ["Si", 0.3333, 0.0, 0.1446], ["Si", 0.1667, 0.1667, 0.1446], ["Si", 0.3333, 0.5, 0.1446], ["Si", 0.5, 0.8333, 0.1446], ["Si", 0.5, 0.3333, 0.1446], ["Si", 0.6667, 0.6667, 0.1446], ["Si", 0.8333, 0.0, 0.1446], ["Si", 0.6667, 0.1667, 0.1446], ["Si", 0.8333, 0.5, 0.1446], ["Si", 0.0, 0.8333, 0.1446], ["Si", 0.0, 0.3333, 0.1446], ["C", 1.0, 0.5, 0.1565], ["C", 0.1667, 0.8333, 0.1565], ["C", 0.0, 0.0, 0.1565], ["C", 0.1667, 0.3333, 0.1565], ["C", 0.3333, 0.6667, 0.1565], ["C", 0.3333, 0.1667, 0.1565], ["C", 0.5, 0.5, 0.1565], ["C", 0.6667, 0.8333, 0.1565], ["C", 0.5, 1.0, 0.1565], ["C", 0.6667, 0.3333, 0.1565], ["C", 0.8333, 0.6667, 0.1565], ["C", 0.8333, 0.1667, 0.1565], ["Si", 1.0, 0.5, 0.1928], ["Si", 0.1667, 0.8333, 0.1928], ["Si", 0.0, 0.0, 0.1928], ["Si", 0.1667, 0.3333, 0.1928], ["Si", 0.3333, 0.6667, 0.1928], ["Si", 0.3333, 0.1667, 0.1928], ["Si", 0.5, 0.5, 0.1928], ["Si", 0.6667, 0.8333, 0.1928], ["Si", 0.5, 1.0, 0.1928], ["Si", 0.6667, 0.3333, 0.1928], ["Si", 0.8333, 0.6667, 0.1928], ["Si", 0.8333, 0.1667, 0.1928], ["C", 0.1667, 0.6667, 0.2048], ["C", 0.3333, 0.0, 0.2048], ["C", 0.1667, 0.1667, 0.2048], ["C", 0.3333, 0.5, 0.2048], ["C", 0.5, 0.8333, 0.2048], ["C", 0.5, 0.3333, 0.2048], ["C", 0.6667, 0.6667, 0.2048], ["C", 0.8333, 0.0, 0.2048], ["C", 0.6667, 0.1667, 0.2048], ["C", 0.8333, 0.5, 0.2048], ["C", 0.0, 0.8333, 0.2048], ["C", 0.0, 0.3333, 0.2048], ["H", 0.1667, 0.6667, 0.2253], ["H", 0.3333, 0.0, 0.2253], ["H", 0.1667, 0.1667, 0.2253], ["H", 0.3333, 0.5, 0.2253], ["H", 0.5, 0.8333, 0.2253], ["H", 0.5, 0.3333, 0.2253], ["H", 0.6667, 0.6667, 0.2253], ["H", 0.8333, 0.0, 0.2253], ["H", 0.6667, 0.1667, 0.2253], ["H", 0.8333, 0.5, 0.2253], ["H", 0.0, 0.8333, 0.2253], ["H", 0.0, 0.3333, 0.2253], ["O", 0.4539, 0.5961, 0.9082], ["Sr", 0.7689, 0.0009, 0.5824], ["O", 0.3102, 0.4973, 0.8387], ["O", 0.621, 0.3426, 0.9], ["O", 0.3249, 0.1458, 0.5572], ["O", 0.6802, 0.8768, 0.9686], ["O", 0.0416, 0.8554, 0.6688], ["Sr", 0.8441, 0.5008, 0.5831], ["O", 0.6303, 0.8118, 0.5549], ["O", 0.8643, 0.7525, 0.9058], ["O", 0.6569, 0.3322, 0.5569], ["O", 0.1853, 0.1695, 0.9065], ["O", 0.5703, 0.4688, 0.6196], ["O", 0.0224, 0.5034, 0.906], ["Sr", 0.9509, 0.388, 0.6448], ["Sr", 0.8473, 0.5484, 0.8135], ["Sr", 0.8724, 0.9296, 0.6982], ["Sr", 0.5115, 0.8656, 0.9333], ["Sr", 0.966, 0.9068, 0.822], ["O", 0.8626, 0.8978, 0.6176], ["O", 0.5177, 0.5003, 0.9676], ["O", 0.3006, 0.9155, 0.9109], ["Sr", 0.6444, 0.5788, 0.8826], ["O", 0.9829, 0.0143, 0.5573], ["O", 0.2073, 0.5851, 0.6724], ["Sr", 0.4039, 0.7739, 0.6975], ["Sr", 0.1724, 0.6408, 0.9435], ["Sr", 0.5062, 0.2475, 0.6449], ["O", 0.8363, 0.6563, 0.7265], ["O", 0.847, 0.6704, 0.968], ["Sr", 0.8809, 0.1567, 0.9559], ["O", 0.1677, 0.3376, 0.6209], ["Sr", 0.3917, 0.543, 0.6417], ["Sr", 0.6481, 0.6655, 0.5871], ["Sr", 0.0292, 0.8557, 0.7534], ["Sr", 0.7491, 0.4315, 0.7539], ["O", 0.6208, 0.7303, 0.6748], ["O", 0.4869, 0.7608, 0.6115], ["Sr", 0.3168, 0.0976, 0.7061], ["O", 0.9558, 0.4062, 0.7785], ["Sr", 0.5259, 0.5895, 0.8147], ["O", 0.7822, 0.4202, 0.6762], ["O", 0.5259, 0.3124, 0.7285], ["O", 0.7687, 0.0801, 0.9147], ["Sr", 0.6641, 0.9452, 0.6418], ["Sr", 0.0832, 0.9107, 0.5824], ["O", 0.9078, 0.9749, 0.7803], ["Sr", 0.1662, 0.3327, 0.6936], ["Sr", 0.9378, 0.0349, 0.8904], ["O", 0.362, 0.3008, 0.6751], ["Sr", 0.0186, 0.3314, 0.584], ["O", 0.2913, 0.0642, 0.6185], ["Sr", 0.1961, 0.6001, 0.7594], ["O", 0.5123, 0.0091, 0.9679], ["O", 0.6734, 0.321, 0.9682], ["Sr", 0.0609, 0.3758, 0.8244], ["O", 0.1394, 0.327, 0.9686], ["O", 0.0251, 0.5107, 0.5564], ["Sr", 0.8263, 0.6879, 0.6425], ["O", 0.4475, 0.6604, 0.7741], ["Sr", 0.6704, 0.878, 0.764], ["O", 0.7537, 0.6832, 0.8384], ["O", 0.982, 0.0081, 0.969], ["Sr", 0.9871, 0.1899, 0.7526], ["Sr", 0.8223, 0.2894, 0.8869], ["O", 0.7542, 0.0334, 0.7284], ["O", 0.97, 0.2222, 0.8607], ["O", 0.4853, 0.0019, 0.6738], ["Sr", 0.3307, 0.1041, 0.8819], ["O", 0.5054, 0.9795, 0.5554], ["Sr", 0.496, 0.1682, 0.9396], ["O", 0.3632, 0.6725, 0.9675], ["O", 0.192, 0.8191, 0.5561], ["O", 0.0343, 0.569, 0.8433], ["O", 0.4896, 0.5043, 0.5566], ["O", 0.3208, 0.1672, 0.9669], ["Sr", 0.3635, 0.7352, 0.5705], ["O", 0.0965, 0.0742, 0.7241], ["Sr", 0.323, 0.3757, 0.9402], ["Sr", 0.0866, 0.0963, 0.6406], ["Sr", 0.5189, 0.1406, 0.5845], ["O", 0.9819, 0.473, 0.9686], ["O", 0.0489, 0.7695, 0.7957], ["Sr", 0.7148, 0.172, 0.6953], ["O", 0.9947, 0.6249, 0.622], ["Sr", 0.8249, 0.4938, 0.9384], ["O", 0.8353, 0.1878, 0.5552], ["O", 0.7495, 0.1907, 0.6151], ["O", 0.9172, 0.1541, 0.6728], ["O", 0.6184, 0.4669, 0.7866], ["O", 0.1869, 0.351, 0.5557], ["Sr", 0.6204, 0.498, 0.6957], ["O", 0.2169, 0.7837, 0.7267], ["O", 0.1661, 0.9281, 0.8511], ["O", 0.1693, 0.8236, 0.9683], ["Sr", 0.0178, 0.6551, 0.6965], ["Sr", 0.1176, 0.9593, 0.9405], ["Sr", 0.2191, 0.8265, 0.6415], ["O", 0.8407, 0.6813, 0.5584], ["Sr", 0.3362, 0.3204, 0.5861], ["O", 0.2066, 0.4137, 0.7366], ["Sr", 0.6874, 0.7051, 0.9436], ["Sr", 0.0529, 0.7225, 0.8834], ["Sr", 0.2171, 0.7805, 0.8253], ["Sr", 0.2221, 0.4632, 0.8817], ["Sr", 0.4201, 0.4229, 0.7564]]}, "definitions": "The barrier for holes is the channel's valence edge less the insulator's, and that for electrons is the insulator's conduction edge less the channel's. By our own rule, the glass's valence edge passes over one filled level for every 20 anions, which in oxides usually puts it 0.2 to 0.7 eV under the highest, and with nitrogen can put it further. Its conduction edge passes over up to as many empty levels that are spread over fewer than ten atoms.", "notes_on_the_results": {"known_limit": "Against 12 measured cases on GaN and SiC, ten of this method's conduction edges were within about 0.8 eV, as often high as low. MgO's was about 3 eV too low, and that of an oxide of Al and Ti 1.5 eV too high. So a change in the barrier for electrons between insulators was no better than predicting none. "}, "run_times": ["r²SCAN and HSE06 on the channel's crystal (8 atoms): 8 s on 16 vCPUs (Intel Xeon).", "melt, quench and vibrations of the glass with PET-MAD, 6 runs (100 atoms): 852 to 1,405 s each on 4 vCPUs (AMD EPYC, Intel Xeon).", "r²SCAN relaxation of the glass in the DFT code, 6 runs (100 atoms): 129 to 1,080 s each on 16 vCPUs (AMD EPYC, Intel Xeon).", "levels of the glass in the DFT code, once with HSE06 and twice with dielectric-dependent PBE0, 6 runs (100 atoms): 289 to 394 s each on 16 vCPUs (AMD EPYC, Intel Xeon).", "melt and quench of the insulator on the channel with PET-MAD, 10 runs (274 atoms): 671 to 1,560 s each on 16 vCPUs (AMD EPYC, Intel Xeon).", "r²SCAN relaxation of the stack in the DFT code, 10 runs (370 atoms): 240 to 787 s each on 16 vCPUs (AMD EPYC, Intel Xeon)."]}